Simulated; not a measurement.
{"film": "amorphous ZrO₂", "guest": "Sc", "charge": "+3", "method": "Plane-wave PAW DFT in our DFT code, at Γ, in fixed periodic cells with one added atom of the guest. Many starts were proposed by a learned potential, and r²SCAN found every structure here, with a cutoff of 330 eV, coarse grids and a held total spin. Energies are single points at those structures, with a free spin and the program's search for lower electronic states, in r²SCAN, r²SCAN+rVV10 and PBEsol at 570 eV, and in HSE06 and DD-PBE0 at 510 eV. (The cutoffs are smooth, and the program's warnings quote their upper ends, 10% higher.) Another method may prefer another site, spin or path than r²SCAN's. DD-PBE0 is PBE0 with 1/ε∞ of exact exchange, here 0.22. A full shell with a wide gap was tested for a magnetic state only in r²SCAN. There is no spin–orbit coupling, and no thermal or zero-point term. A cell's highest filled and lowest empty Kohn–Sham levels are given where they lie at the guest, shifted for its images, which can put them outside the gap.", "cells": "The film is modelled by 6 periodic cells, with no surface, which were chosen from 12 for a low energy and a wide gap. First the learned potential PET-MAD-S 1.6 quenched them from the melt at a median rate of about 70 K/ps, with springs to keep hot anions from pairing. r²SCAN, in an earlier build of our DFT code, then aged each by keeping whichever of over 100 local disturbances lowered it, and r²SCAN+rVV10 relaxed it to zero stress. This record uses 3 of them.", "check_against_measurements": "This film and charge haven't been checked. In the method's main check, which it missed, singly charged ions' barriers in SiO₂ and As₂Se₃ were about a quarter too low. Six looser comparisons were from 56% too low to 31% too high, and four disputed or doubtful measurements were missed by factors of 2 to 9.", "known_errors": "Cells' barriers scatter by a median 21% of their mean. A missed chain leaves a barrier too high, and a missed site too low. Searched twice as hard from another seed, 11 barriers under 2.8 eV moved by a mean of 7% (37% at worst). Higher ones are usually too high: 11 moved by a mean of 12% (39% at worst), mostly downwards. The RPA, at r²SCAN's structures, differed from 113 full shells' barriers by a mean of 4%, and VASP's r²SCAN from 14 barriers by 1%. In cells four times as large, 9 barriers at charge +1 moved by a mean of 1.4%, and 3 other saddles weren't found again. Real films have rarer and deeper traps, and other defects, than a few small cells do.", "film_alone": {"atoms_in_a_cell": {"O": 72, "Zr": 36}, "density_g_per_cm3": 5.51, "r²SCAN_permittivity_at_Γ_as_a_median_of_three_cells": {"static": 21.48, "optical": 4.61}, "gap_at_Γ_eV": {"r²SCAN": 4.1, "r²SCAN+rVV10": 4.09, "PBEsol": 3.59, "HSE06": 5.17, "DD-PBE0": 5.66}}, "definitions": "A cell's barrier is the highest top on the lowest chain of hops found that takes the guest from its lowest site to a site at least 10 Å away, and counts from the lowest site. The search, in r²SCAN, pulled the guest from the low sites in many directions, ran elastic bands between some of them, converged the saddles that mattered, and relaxed to both sides of each. The other methods were run only at the first site and r²SCAN's one or two highest tops, so they can miss their own highest. It's that atom's own barrier, with no field and no other defect. The charge is the whole cell's, and the barrier has no correction for its images. The film's strain energy is that of its atoms as they stand, with the guest taken away, over the untouched film. Its lasting change compares the last site with the first, each emptied and relaxed. Two of the film's atoms count as bonded up to 0.33 Å over their covalent radii's sum, unless both are Si, Ge, B or P and they share two or more N, O or C neighbours. A bond is listed as broken or made only if their distance also changes by over 0.5 Å, and a metal's contacts with metals, Si or Ge aren't listed.", "this_charge's_mean_energy_over_the_stablest_at_mid-gap_eV": {"r²SCAN": 0.0, "HSE06": 0.0}, "mean_barrier_eV": {"r²SCAN": 3.83, "r²SCAN+rVV10": 3.85, "PBEsol": 3.47, "HSE06": 3.82, "DD-PBE0": 3.81}, "methods_spread_percent_of_r²SCAN's": 10, "methods_agree_on_the_cells'_order": true, "rates": {"about": "log₁₀ of the rate a second of such a move, from each method's mean barrier, with an assumed prefactor of 10¹³ a second, no field, and the film and the charge unchanged. An error of 0.2 eV is 1.5 powers of ten at 400 °C.", "100 °C": {"r²SCAN": -38.7, "r²SCAN+rVV10": -39.0, "PBEsol": -33.9, "HSE06": -38.6, "DD-PBE0": -38.5, "r²SCAN's_slowest_and_fastest_cells": [-46.6, -31.7]}, "400 °C": {"r²SCAN": -15.7, "r²SCAN+rVV10": -15.8, "PBEsol": -13.0, "HSE06": -15.6, "DD-PBE0": -15.5, "r²SCAN's_slowest_and_fastest_cells": [-20.1, -11.8]}}, "by_cell": {"cell 1": {"search": "12 paths that a learned potential proposed, 840 pulls and 27 bands met 320 sites and 95 converged saddles, in 34,774 force calls, of which the last 9,600 gained little or nothing. It had gone on from a lower site that was found after it first ended.", "barrier_eV": {"r²SCAN": 3.31, "r²SCAN+rVV10": 3.32, "PBEsol": 3.0, "HSE06": 3.37, "DD-PBE0": 3.34}, "r²SCAN": {"lowest_site": {"film's_bonds_changed": {"broken": {"Zr–O": 7}, "made": {"Zr–O": 7}}, "neighbours_Å": "O 2.01, O 2.05, O 2.06, O 2.09, O 2.16, O 2.50", "guest's_Bader_charge_e": 2.08, "cell's_moment_μB": 0, "film's_strain_energy_eV": 4.67, "atoms_within_3.6_Å_of_the_guest_xyz": "O 1.86 0.44 -0.61; O 0.48 1.25 1.55; O -0.14 -1.84 -0.92; O -0.46 0.64 -1.94; O -2.06 0.28 0.59; O 0.97 -1.57 1.68; Zr -0.75 -1.24 -2.74; Zr -1.50 1.36 2.51; Zr 1.28 -3.01 -0.03; Zr 1.75 0.96 -2.61; Zr 1.72 0.04 2.88; Zr 2.42 2.36 0.28; O -1.89 2.84 0.99; O -2.28 -2.32 1.44; O -2.71 -1.13 -2.06"}, "highest_top": {"distance_from_the_lowest_site_Å": 3.3, "film's_bonds_changed_since_then": {"broken": {"Zr–O": 5}, "made": {"Zr–O": 5}}, "neighbours_Å": "O 1.94, O 1.96, O 1.98, O 2.20, O 2.43, O 2.92", "guest's_Bader_charge_e": 2.03, "cell's_moment_μB": 0, "film's_strain_energy_eV": 5.81, "atoms_within_3.6_Å_of_the_guest_xyz": "O 1.42 0.95 -0.93; O -1.87 -0.57 -0.21; O 0.54 -0.86 1.69; O -1.07 1.67 -0.95; O -1.40 0.61 1.89; Zr -1.55 -1.63 1.66; O -0.25 -2.89 0.36; Zr -2.46 1.56 0.54; Zr 0.30 1.96 -2.37; Zr 2.93 1.21 0.39; O 1.89 1.55 2.18; O 0.32 -2.46 -2.28; O 2.69 -2.04 -0.64"}, "hops": [{"top_eV": 1.35, "top_is": "the highest point of a pull or a band, as no saddle converged", "neighbours_at_the_top_Å": "O 2.03, O 2.05, O 2.07, O 2.17, O 2.37, O 2.42, O 2.94", "next_site_eV": 0.62, "neighbours_there_Å": "O 2.00, O 2.04, O 2.04, O 2.07, O 2.11", "guest_moves_Å": 1.4, "film's_largest_move_Å": 1.1}, {"top_eV": 3.31, "neighbours_at_the_top_Å": "O 1.94, O 1.96, O 1.98, O 2.20, O 2.43, O 2.92", "next_site_eV": 0.45, "neighbours_there_Å": "O 2.06, O 2.12, O 2.12, O 2.14, O 2.15, O 2.19, O 2.94", "guest_moves_Å": 3.6, "film's_largest_move_Å": 1.4, "lesser_sites_passed": 2}, {"top_eV": 3.16, "neighbours_at_the_top_Å": "O 1.97, O 2.02, O 2.05, O 2.12, O 2.13, O 2.74", "next_site_eV": 2.11, "neighbours_there_Å": "O 1.97, O 2.01, O 2.02, O 2.05, O 2.16, O 2.90", "guest_moves_Å": 4.8, "film's_largest_move_Å": 1.0, "lesser_sites_passed": 4}, {"top_eV": 2.57, "neighbours_at_the_top_Å": "O 1.95, O 1.96, O 2.01, O 2.21, O 2.41, O 2.53, O 2.71", "next_site_eV": 1.57, "neighbours_there_Å": "O 1.99, O 1.99, O 1.99, O 2.08, O 2.26, O 2.38, O 2.82", "guest_moves_Å": 2.0, "film's_largest_move_Å": 0.7}, {"top_eV": 3.24, "neighbours_at_the_top_Å": "O 2.01, O 2.01, O 2.03, O 2.09, O 2.10, O 2.35", "next_site_eV": 1.1, "neighbours_there_Å": "O 1.99, O 2.01, O 2.10, O 2.17, O 2.18, O 2.18", "guest_moves_Å": 2.5, "film's_largest_move_Å": 2.9, "lesser_sites_passed": 5}, {"top_eV": 2.22, "top_is": "a site with next to no barrier beside it", "neighbours_at_the_top_Å": "O 1.98, O 2.08, O 2.09, O 2.12, O 2.21, O 2.22", "next_site_eV": 2.22, "neighbours_there_Å": "O 1.98, O 2.08, O 2.09, O 2.12, O 2.21, O 2.22", "guest_moves_Å": 0.3, "film's_largest_move_Å": 0.9}], "film's_bonds_changed_at_the_end": {"broken": {"Zr–O": 10}, "made": {"Zr–O": 13}}, "lasting_change_in_the_film_eV": 2.26}}, "cell 2": {"search": "4 paths that a learned potential proposed, 224 pulls and 10 bands met 119 sites and 33 converged saddles, in 10,602 force calls, of which the last 4,996 gained little or nothing.", "barrier_eV": {"r²SCAN": 4.42, "r²SCAN+rVV10": 4.43, "PBEsol": 4.01, "HSE06": 4.33, "DD-PBE0": 4.33}, "r²SCAN": {"lowest_site": {"film's_bonds_changed": {"broken": {"Zr–O": 4}, "made": {"Zr–O": 5}}, "neighbours_Å": "O 1.95, O 2.13, O 2.14, O 2.16, O 2.19, O 2.30", "guest's_Bader_charge_e": 2.13, "cell's_moment_μB": 0, "film's_strain_energy_eV": 4.27, "atoms_within_3.6_Å_of_the_guest_xyz": "O -1.43 -0.09 -1.32; O 1.30 -1.56 -0.63; O 0.85 1.02 1.68; O 0.69 1.80 -0.97; O -0.72 -1.74 1.12; O -1.70 1.31 0.82; Zr 1.24 2.91 0.61; Zr -2.42 1.83 -1.21; Zr 0.39 -3.29 0.38; Zr -0.95 1.52 2.82"}, "highest_top": {"distance_from_the_lowest_site_Å": 3.9, "film's_bonds_changed_since_then": {"broken": {"Zr–O": 8}, "made": {"Zr–O": 8}}, "neighbours_Å": "O 1.96, O 1.99, O 2.00, O 2.33, O 2.70, O 2.79", "guest's_Bader_charge_e": 2.07, "cell's_moment_μB": 0, "film's_strain_energy_eV": 5.99, "atoms_within_3.6_Å_of_the_guest_xyz": "O 0.61 1.51 -1.09; O 0.23 -0.71 1.84; O -0.54 -1.08 -1.59; O 1.48 -1.79 -0.23; O -2.12 -1.65 0.25; O -0.28 2.39 1.41; Zr -0.45 -2.65 1.15; O -2.71 1.28 0.05; Zr 1.66 2.48 0.46; O 2.87 0.83 0.52; Zr -0.95 0.08 -3.23; Zr 1.16 -2.39 -2.22"}, "hops": [{"top_eV": 4.15, "neighbours_at_the_top_Å": "O 1.92, O 2.03, O 2.04, O 2.13, O 2.80", "next_site_eV": 3.29, "neighbours_there_Å": "O 2.07, O 2.09, O 2.09, O 2.21, O 2.23, O 2.24", "guest_moves_Å": 2.1, "film's_largest_move_Å": 1.7, "lesser_sites_passed": 1}, {"top_eV": 4.25, "neighbours_at_the_top_Å": "O 2.04, O 2.06, O 2.07, O 2.16, O 2.18, O 2.41", "next_site_eV": 2.98, "neighbours_there_Å": "O 2.02, O 2.03, O 2.03, O 2.17, O 2.22, O 2.35", "guest_moves_Å": 1.3, "film's_largest_move_Å": 2.0, "lesser_sites_passed": 2}, {"top_eV": 4.42, "neighbours_at_the_top_Å": "O 1.96, O 1.99, O 2.00, O 2.33, O 2.70, O 2.79", "next_site_eV": 3.18, "neighbours_there_Å": "O 2.01, O 2.03, O 2.06, O 2.06, O 2.19, O 2.26", "guest_moves_Å": 2.5, "film's_largest_move_Å": 0.9}, {"top_eV": 3.68, "neighbours_at_the_top_Å": "O 1.97, O 1.98, O 2.06, O 2.07, O 2.13, O 2.67, O 2.81", "next_site_eV": 2.85, "neighbours_there_Å": "O 1.94, O 1.99, O 2.05, O 2.25, O 2.26, O 2.38, O 2.69", "guest_moves_Å": 1.7, "film's_largest_move_Å": 1.2, "lesser_sites_passed": 1}, {"top_eV": 3.59, "neighbours_at_the_top_Å": "O 1.87, O 1.95, O 2.02, O 2.21, O 2.38, O 2.62", "next_site_eV": 2.3, "neighbours_there_Å": "O 1.93, O 2.05, O 2.06, O 2.09, O 2.18, O 2.21", "guest_moves_Å": 4.0, "film's_largest_move_Å": 2.2, "lesser_sites_passed": 5}, {"top_eV": 4.33, "neighbours_at_the_top_Å": "O 1.98, O 2.06, O 2.06, O 2.13, O 2.60, O 2.82, O 2.85, O 2.91", "next_site_eV": 1.81, "neighbours_there_Å": "O 2.04, O 2.10, O 2.15, O 2.22, O 2.24, O 2.37, O 2.41, O 2.89", "guest_moves_Å": 3.8, "film's_largest_move_Å": 1.4, "lesser_sites_passed": 1}], "film's_bonds_changed_at_the_end": {"broken": {"Zr–O": 10}, "made": {"Zr–O": 8}}, "lasting_change_in_the_film_eV": -0.15}}, "cell 3": {"search": "23 paths that a learned potential proposed, 661 pulls and 19 bands met 257 sites and 100 converged saddles, in 26,584 force calls, of which the last 4,107 gained little or nothing. It had gone on from a lower site that was found after it first ended.", "barrier_eV": {"r²SCAN": 3.78, "r²SCAN+rVV10": 3.78, "PBEsol": 3.41, "HSE06": 3.77, "DD-PBE0": 3.76}, "r²SCAN": {"lowest_site": {"film's_bonds_changed": {"broken": {"Zr–O": 18}, "made": {"Zr–O": 19}}, "neighbours_Å": "O 2.00, O 2.03, O 2.07, O 2.17, O 2.22, O 2.31", "guest's_Bader_charge_e": 2.1, "cell's_moment_μB": 0, "film's_strain_energy_eV": 4.14, "atoms_within_3.6_Å_of_the_guest_xyz": "O 0.90 0.08 1.79; O 1.53 -1.06 -0.83; O -0.58 -0.08 -1.98; O -0.71 -1.89 0.80; O -1.73 0.62 1.25; O 0.20 2.20 -0.65; Zr -1.57 1.79 -1.92; Zr 0.52 -1.93 -2.41; Zr -0.40 1.31 2.92; Zr -2.47 -1.28 1.85; Zr 0.76 -2.08 2.70"}, "highest_top": {"distance_from_the_lowest_site_Å": 5.0, "film's_bonds_changed_since_then": {"broken": {"Zr–O": 6}, "made": {"Zr–O": 5}}, "neighbours_Å": "O 1.90, O 1.96, O 1.97, O 2.30, O 2.70, O 2.73", "guest's_Bader_charge_e": 1.99, "cell's_moment_μB": 0, "highest_filled_level": {"over_the_film's_valence_edge_eV": -0.24, "share_on_the_guest": 0.0}, "film's_strain_energy_eV": 5.87, "atoms_within_3.6_Å_of_the_guest_xyz": "O -0.22 0.03 1.89; O -0.02 1.89 -0.54; O 0.53 -1.87 -0.34; O -1.96 -1.21 0.10; O 2.60 0.48 0.56; O 1.65 0.22 -2.17; Zr -0.66 -2.27 1.49; Zr 0.64 -1.64 -2.36; O -0.78 -0.08 -2.87; Zr 1.89 2.31 0.79; Zr 0.21 1.81 -2.65; O -3.02 1.61 -0.52; O -2.23 1.80 1.97; O 0.09 3.05 1.72; Zr -1.65 3.10 0.30"}, "hops": [{"top_eV": 2.35, "neighbours_at_the_top_Å": "O 1.92, O 2.00, O 2.02, O 2.35, O 2.66, O 2.72, O 2.89", "next_site_eV": 1.47, "neighbours_there_Å": "O 1.92, O 2.01, O 2.10, O 2.23, O 2.26", "guest_moves_Å": 2.4, "film's_largest_move_Å": 2.2, "lesser_sites_passed": 1}, {"top_eV": 1.84, "neighbours_at_the_top_Å": "O 1.91, O 1.98, O 2.08, O 2.25, O 2.62, O 2.84", "next_site_eV": 1.52, "neighbours_there_Å": "O 1.92, O 2.01, O 2.11, O 2.11, O 2.36, O 2.76", "guest_moves_Å": 1.5, "film's_largest_move_Å": 1.0, "lesser_sites_passed": 1}, {"top_eV": 2.38, "top_is": "the highest point of a pull or a band, as no saddle converged", "neighbours_at_the_top_Å": "O 1.93, O 1.98, O 2.04, O 2.25, O 2.48, O 2.65", "next_site_eV": 2.2, "neighbours_there_Å": "O 1.95, O 1.95, O 2.08, O 2.11, O 2.19", "guest_moves_Å": 1.8, "film's_largest_move_Å": 0.5}, {"top_eV": 3.78, "neighbours_at_the_top_Å": "O 1.90, O 1.96, O 1.97, O 2.30, O 2.70, O 2.73", "next_site_eV": 2.52, "neighbours_there_Å": "O 2.02, O 2.03, O 2.08, O 2.08, O 2.15, O 2.28", "guest_moves_Å": 2.4, "film's_largest_move_Å": 0.8}, {"top_eV": 3.05, "neighbours_at_the_top_Å": "O 1.99, O 2.03, O 2.05, O 2.08, O 2.48, O 2.55", "next_site_eV": 2.62, "neighbours_there_Å": "O 1.98, O 2.00, O 2.04, O 2.08, O 2.20", "guest_moves_Å": 2.0, "film's_largest_move_Å": 0.4, "lesser_sites_passed": 1}, {"top_eV": 3.75, "neighbours_at_the_top_Å": "O 1.91, O 2.01, O 2.06, O 2.09, O 2.73", "next_site_eV": 1.13, "neighbours_there_Å": "O 2.01, O 2.03, O 2.06, O 2.08, O 2.13", "guest_moves_Å": 3.4, "film's_largest_move_Å": 0.6}], "film's_bonds_changed_at_the_end": {"broken": {"Zr–O": 3}, "made": {"Zr–O": 4}}, "lasting_change_in_the_film_eV": 0.83}}}, "doubts": ["Some of these results are doubtful; see the notes after them."], "notes_on_the_results": {"doubts": ["In cell 1 the guest leaves the film damaged, so a lower way probably exists, which may be a collective one.", "In cell 3 the guest leaves the film damaged, so a lower way probably exists, which may be a collective one."]}, "run_times": ["further relaxations at one charge, in r²SCAN at the searches' cutoff, in our DFT code, 3 runs (109 atoms): 53 to 61 s each on one H100.", "a stretch of the search for hops, in r²SCAN at the searches' cutoff, in our DFT code, 12 runs (109 atoms): 306 to 1,511 s each on one H100.", "searches for saddles and their ends with a learned potential, and not DFT, 10 runs (109 atoms): 300 to 666 s each on one shared H100.", "saddles from proposed paths, in r²SCAN at the searches' cutoff, in our DFT code, 5 runs (109 atoms): 75 to 201 s each on one H100.", "bands that could complete a lower chain, in r²SCAN at the searches' cutoff, in our DFT code, 2 runs (109 atoms): 41 to 89 s each on one H100.", "relaxations of the film with the guest taken out, in r²SCAN at the searches' cutoff, in our DFT code, 5 runs (108 atoms): 175 to 673 s each on 4 vCPUs (AMD EPYC 9755).", "single points in r²SCAN, with the search for lower states, in our DFT code, 14 runs (108 to 109 atoms): 86 to 728 s each on 8 vCPUs (AMD EPYC 9755).", "single points in r²SCAN, then r²SCAN+rVV10, then PBEsol, with the search for lower states, in our DFT code, 9 runs (109 atoms): 147 to 205 s each on 8 vCPUs (AMD EPYC 9755).", "single points in HSE06, then DD-PBE0, with the search for lower states, in our DFT code, 9 runs (109 atoms): 15 to 19 s each on one H100."]}